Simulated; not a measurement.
{"formula": "K3InI4", "space_group": "Cmmm", "property": "Bader charges", "method": {"name": "r²SCAN+rVV10, with Bader's analysis of the density", "program": "our DFT code", "known_error": "In our tests on over 100 crystals, our DFT code's and VASP's mean charges of an element differed by 0.01 e in the median, and by about 0.3 e at most, in perchlorates, where our DFT code's match a calculation with all the electrons."}, "notes": ["A Bader charge is not an oxidation state: in a salt it's usually smaller, and in an alloy it also counts how the atoms share the space.", "Our own script averages the atoms' charges, and gives any maximum of the density on a bond between two like atoms of a non-metal or metalloid to those atoms.", "The values leave out spin–orbit coupling.", "The remaining notes are on the crystal's structure and ground state.", "The gap of a halide in r²SCAN+rVV10 is typically 25 to 35% too narrow, by our tests."], "values": {"mean_charges_e": {"K": 0.83, "In": 0.64, "I": -0.78}, "mean_basin_volumes_Å3": {"K": 22.8, "In": 33.3, "I": 59.9}}, "structure": {"cell": {"a": 9.897, "b": 13.978, "c": 4.935}, "sites": [["K", "2a", 0, 0, 0], ["K", "4f", 0.25, 0.25, 0.5], ["In", "2b", 0.5, 0, 0], ["I", "4h", 0.2506, 0, 0.5], ["I", "4i", 0, 0.2505, 0]], "relaxed_in": "r²SCAN+rVV10", "starting_structure": "a calculated one from the Alexandria database"}, "ground_state": {"method": "r²SCAN+rVV10", "program": "our DFT code", "energy_above_hull_meV_per_atom": 21, "magnetic_order": "none"}, "run_times": {"this_property": ["Our DFT code, r²SCAN+rVV10 single point with Bader charges (8 atoms, 120 k-points): 48 s on 4 vCPUs (Intel Xeon)."]}}